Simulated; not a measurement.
{"formula": "Ca4MgPd5", "space_group": "P4/mmm", "property": "relaxed structure and formation energy", "method": {"name": "r²SCAN", "program": "dft", "known_error": "On alloys and other crystals with few anions or none in our tests, it missed measured formation enthalpies by 0.05 eV per atom and volumes by 1.5% on average. Its competing phases and elements may have used any of our builds. Put on one zero, their energies agreed within 0.13 meV per atom in nine of ten, but about one magnetic run in fifty ended in another state."}, "notes": ["A learned potential took the relaxation's first steps, and DFT finished it. No distortion of lower symmetry was looked for, except any that an order of spins or orbitals brings, so the crystal may be unstable against one.", "The hull is built from a list of measured and predicted phases of these elements, in the same method. Most of those were relaxed by a learned potential and then loosely by DFT, which in a few left the potential's cell as it was.", "In our tests the cohesive energies of 22 transition metals missed by 0.4 eV per atom on average, and a compound carries its elements' errors in proportion.", "The states at the Fermi level are averaged over about 0.1 eV.", "A label such as Ca1 counts that element's sites, in the structure's order.", "The formation energy is relative to fcc Ca, hcp Mg and fcc Pd (ferromagnetic in r²SCAN, unlike the real metal; the moments lower that metal by about 10 meV per Pd atom).", "Our list of phases has no other structure of this formula, so none was compared."], "structure": {"cell": {"a": 3.421, "c": 17.387}, "sites": [["Ca", "2g", 0, 0, 0.1896], ["Ca", "2g", 0, 0, 0.3964], ["Mg", "1a", 0, 0, 0], ["Pd", "1d", 0.5, 0.5, 0.5], ["Pd", "2h", 0.5, 0.5, 0.0817], ["Pd", "2h", 0.5, 0.5, 0.2926]], "relaxed_in": "r²SCAN", "before_relaxation": {"source": "a calculated one from the Alexandria database", "space_group": "P4/mmm", "cell": {"a": 3.456, "c": 17.463}, "sites": [["Ca", "2g", 0, 0, 0.1899], ["Ca", "2g", 0, 0, 0.3965], ["Mg", "1a", 0, 0, 0], ["Pd", "1d", 0.5, 0.5, 0.5], ["Pd", "2h", 0.5, 0.5, 0.0822], ["Pd", "2h", 0.5, 0.5, 0.2928]]}}, "values": {"formation_energy_eV_per_atom": -0.644, "energy_above_hull_meV_per_atom": 36, "cohesive_energy_eV_per_atom": 3.7, "band_gap_eV": 0.0, "states_at_fermi_level_per_eV_per_atom": 0.34, "unenhanced_sommerfeld_coefficient_mJ_per_K2_per_mol_of_atoms": 0.8, "density_g_per_cm3": 5.85, "volume_Å3_per_atom": 20.34, "magnetic_order": "none", "dimensions_of_bonding": 3, "is_polar": false, "nearest_neighbours_Å": {"Mg–Pd": 2.81, "Ca–Pd": 3.01}, "neighbours": {"Ca1": "8 Pd (4 at 3.01 and 4 at 3.06 Å), 1 Mg at 3.30 Å and 4 Ca at 3.42 Å", "Ca2": "8 Pd at 3.02 Å and 4 Ca at 3.42 Å", "Mg": "8 Pd at 2.81 Å and 2 Ca at 3.30 Å", "Pd1": "8 Ca at 3.02 Å and 4 Pd at 3.42 Å", "Pd2": "4 Mg at 2.81 Å, 5 Pd (1 at 2.84 and 4 at 3.42 Å) and 4 Ca at 3.06 Å", "Pd3": "8 Ca (4 at 3.01 and 4 at 3.02 Å) and 4 Pd at 3.42 Å"}, "shortest_distances_of_other_pairs_Å": {"Mg–Mg": 3.42}, "lowest_mixture_of_other_formulas": [{"formula": "Ca3MgPd3", "space_group": "Cmcm", "share_of_atoms": 0.7, "formation_energy_eV_per_atom": -0.665, "structure_is_from": "Alexandria"}, {"formula": "CaPd2", "space_group": "Fd-3m", "share_of_atoms": 0.3, "formation_energy_eV_per_atom": -0.716, "structure_is_from": "the Materials Project"}], "energy_above_that_mixture_meV_per_atom": 36}, "notes_on_the_results": {"notes": ["The relaxed crystal is itself among the listed phases, one from Alexandria.", "No lower state came from starting with parallel spins."]}, "run_times": {"relaxation_and_ground_state": ["The learned potential PET-MAD, first guess at the structure, which DFT may not use (10 atoms): 11 s on 4 vCPUs (Intel Xeon).", "r²SCAN single point, 5 runs (10 atoms): from 10 s (50 k-points, spin-polarised) to 22 s (162 k-points, spin-polarised, light settings) on 4 vCPUs (AMD EPYC), summing to 74 s.", "r²SCAN relaxation (10 atoms, 256 k-points, 5 steps): 13 s on 16 vCPUs (AMD EPYC).", "r²SCAN single point with band energies (10 atoms, 256 k-points, bands at 126 k-points): 10 s on 16 vCPUs (AMD EPYC).", "Together these used 12 vCPU-minutes."]}}